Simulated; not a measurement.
{"step": "Ir(acac)(CO)2* → Ir(CO)2* + acac*", "covered_by": "Si*, 4 in the cell, or 2.2 a nm²", "abbreviations": {"acac": "acetylacetonate, C5H7O2"}, "face": "Ir(211)", "about": "Part of a network of reactions for the thermal atomic layer deposition of Ir on itself. The slab was cut from the crystal at rev-vdW-DF2's lattice (a = 3.859 Å), and is 8.5 Å thick, with its lowest 50% of atoms held. It has (111) terraces three atoms wide, between (100) steps. In rev-vdW-DF2's tests of this slab with Cl, CO and an adatom, a finer k-mesh than the energies' moved an energy of adsorption by up to 0.008 eV (0.4%), a wider cell (where the site was the same) by 0.009 eV (0.5%), and more held layers by 0.02 eV (1.2%), where the percentages are of those energies' mean size.", "method": "Plane-wave PAW DFT in our DFT code. rev-vdW-DF2 made the structures and vibrations, from starts that learned potentials proposed, and r²SCAN+rVV10, optB88-vdW and RPBE are single points on those structures. optB88-vdW is close kin to rev-vdW-DF2, so their agreement shows little. RPBE has no dispersion, so it binds large fragments too weakly, to the slab and to each other. A star marks what is adsorbed. Energies are electronic, with no zero-point energy unless they say so. PET-MAD ran with D3 dispersion. The slab is Ir120, with its lowest 60 atoms held, in a cell of 1.82 nm² by 27.5 Å, with a dipole correction. Its k-mesh is 2×2 shifted for structures and 2×2 shifted for energies, which are extrapolated from a Gaussian smearing of 0.2 eV. Each energy had a search for lower electronic states. rev-vdW-DF2's also tested for a magnet, and the other methods have spin only where it found one. In a bond or a structure the slab's atoms are marked (s) and the layer's (l), and z is from the slab's highest atom under the layer alone. Atoms count as bonded within 1.22 times the sum of their covalent radii plus 0.1 Å, and hollows of different stacking aren't told apart. Wavenumbers are with the slab held still, so by the reduced mass the stretch of a bond to one of its atoms is too low, by up to about half where that atom is much the lighter. The layer is held still too, so the stretch of a heavy atom's bond to one of its light atoms can be several times too low. The layer serves as the surface. Its atoms stay near their places in the lowest arrangement found in which all touch the slab, and none of the slab's moves by over about 1.8 Å. Each energy is taken against that layer alone. Whatever the equation names is added to the whole layer. Whether such a layer would form, or last at a process's temperature, isn't tested here. Each reactant and product is at its lowest found, in a cell of its own with the whole layer.", "the_layer_alone_in_rev-vdW-DF2": {"copies_by_their_bonds": {"Si to 5 Ir": 4}}, "search": "The learned potential PET-MAD began 32 scans, and refined the lowest. DFT tried 1 of its lowest paths, and a lower one may exist. Moves between sites are taken to be faster than the step.", "known_errors": ["Against 15 barriers of small molecules on Ru, Rh, Ir and NiAl, derived from measurements (three are those of functionals that match molecular beams, one of them RPBE), the mean absolute error was 0.41 eV (46% of the mean size) in rev-vdW-DF2, 0.50 (55%) in r²SCAN+rVV10, 0.35 (39%) in optB88-vdW and 0.16 (18%) in RPBE. On average rev-vdW-DF2 put the 7 from the gas 0.56 eV (77%) too low, the 5 splittings on the surface 0.29 eV (31%) too low and the 3 recombinations 0.28 eV (22%) too high. In rev-vdW-DF2, 29 differences between them of over 0.2 eV (0.87 on average) were 58% off, and 86% had the right sign. So rev-vdW-DF2 missed our pass mark (0.2 eV and 25%, with differences under 50% off and 85% right in sign). RPBE met it. Trends between faces are barely tested. No measured case had a halogen, a precursor or a large ligand, or was on Mo or a silicide.", "In all 26 whole reactions that were checked against tabulated enthalpies (of metal halides, carbonyls and RuO₄), all four methods put the way from the gaseous precursor to the film too far uphill, by a mean 1.6 to 1.9 eV a molecule (47% to 57% of the mean size). Their spread doesn't show this error, and how it's shared among the steps is unknown.", "That check is of clean faces. Among spectators only two values were checked, water's binding among O on Ru and CO's barrier to burning among O on Rh (with 0.44 of a layer, against the measured 0.5), and the mean absolute error was 0.18 eV (20% of the mean size) in rev-vdW-DF2, 0.33 (37%) in r²SCAN+rVV10, 0.18 (21%) in optB88-vdW and 0.27 (30%) in RPBE. These are too few for a pass.", "A lower arrangement may exist. A fragment that is no step's reactant has seldom had such a start.", "Of 161 random states and tops on covered faces, a search twice as long from another seed found one lower by over 0.1 eV for 29 (18%), by 1.12 eV at most, and only a higher one for 25. It found one for 1 of the 2 that had none.", "In 14 random cases with no spin in the narrower cells, VASP's r²SCAN+rVV10 gave the saddles' heights over their two ends within 0.008 eV of this program's on average (1.0% of their mean size), and 0.04 eV at worst."], "outcome": "The top is a saddle that was converged on DFT's forces, with a negative curvature along its mode. DFT relaxations from its two sides gave the structures before and after it. Those could stop at 0.05 eV/Å, so either may be a shelf and no true minimum.", "top_above_the_reactants_eV": {"covered": {"rev-vdW-DF2": 0.75, "r²SCAN+rVV10": 0.73, "optB88-vdW": 0.72, "RPBE": 0.52, "range": "0.23 eV, 34% of their mean size (0.03 eV without RPBE)"}, "clean": {"rev-vdW-DF2": 0.06, "r²SCAN+rVV10": 0.1, "optB88-vdW": 0.04, "RPBE": -0.08}}, "top_above_the_free_molecule_eV": {"covered": {"rev-vdW-DF2": -2.63, "r²SCAN+rVV10": -3.3, "optB88-vdW": -2.6, "RPBE": -0.41, "range": "2.89 eV, 129% of their mean size (0.70 eV without RPBE)", "signs": "agree"}, "clean": {"rev-vdW-DF2": -4.3, "r²SCAN+rVV10": -4.99, "optB88-vdW": -4.21, "RPBE": -2.05}}, "rise_of_the_top_from_the_clean_face_eV": {"rev-vdW-DF2": 1.66, "r²SCAN+rVV10": 1.69, "optB88-vdW": 1.61, "RPBE": 1.64, "range": "0.08 eV, 5% of their mean size (0.08 eV without RPBE)", "signs": "agree"}, "rates": {"about": "By transition-state theory, at kT/h over the highest in free energy of the top and the two sides, with no tunnelling, diffusion or count of equivalent paths. Where two fragments meet, a constant is per site, and is to be multiplied by both coverages. The adsorbate's atoms vibrate harmonically on a rigid slab, with imaginary modes and those under 50 cm⁻¹ raised to that, which understates the entropy of what is loosely bound. They leave out the layer's own vibrations and the entropy of its arrangements. The products apart have no energy here, so no rise to them is counted.", "°C": [200, 300, 400], "forward": {"rev-vdW-DF2_zero_point_change_to_the_top_eV": -0.07, "rev-vdW-DF2_prefactor_over_the_top_at_300_°C_per_s": "1.0e+14", "log10_rate_constant_per_s": {"rev-vdW-DF2": [6.7, 8.1, 9.1], "r²SCAN+rVV10": [6.9, 8.2, 9.2], "optB88-vdW": [7.1, 8.4, 9.3], "RPBE": [9.1, 10.1, 10.7], "range": [2.4, 2.0, 1.6], "range_without_RPBE": [0.4, 0.3, 0.2]}}, "from_the_gas": {"about": "Of an ideal gas that is trapped at every collision, and then either leaves or takes this step, on 15 sites a nm².", "collisions_per_site_and_s_at_10_Pa": [4300.0, 3900.0, 3600.0], "log10_chance_per_collision": {"rev-vdW-DF2": [0.0, 0.0, 0.0], "r²SCAN+rVV10": [0.0, 0.0, 0.0], "optB88-vdW": [0.0, 0.0, 0.0], "RPBE": [-1.1, -1.8, -2.3], "range": [1.1, 1.8, 2.3], "range_without_RPBE": [0.0, 0.0, 0.0]}}}, "in_rev-vdW-DF2": {"apart": {"Ir(acac)(CO)2*": "Ir to 2 Ir and 1 Si; C to 1 Ir (×3); O to 1 Ir; O to 1 Si"}, "along_the_path": {"before": {"eV_against_the_top_on_the_structures_mesh": -0.66, "parting_Ir1–O15_Å": 2.33, "bonded": "Ir to 1 Ir and 1 Si; C to 1 Ir (×2); O to 1 Ir"}, "top": {"eV_against_the_top_on_the_structures_mesh": 0.0, "parting_Ir1–O15_Å": 3.27, "bonded": "Ir to 3 Ir and 1 Si; C to 1 Ir (×2); O to 1 Ir"}, "after": {"eV_against_the_top_on_the_structures_mesh": 0.0, "parting_Ir1–O15_Å": 3.4, "bonded": "Ir to 3 Ir and 1 Si; C to 1 Ir (×2); O to 1 Ir"}}, "at_the_top": {"bonds_to_the_slab_Å": {"Ir1–Si(l)": [2.27], "Ir1–Ir(s)": [2.66, 2.68, 2.88], "C8–Ir(s)": [2.12], "O15–Ir(s)": [2.13], "C16–Ir(s)": [2.05]}, "own_bonds_Å": {"C2–C6": 1.51, "C6–O7": 1.22, "C6–C8": 1.51, "C8–C10": 1.47, "C10–C11": 1.51, "C10–O15": 1.3, "Ir1–C16": 2.03, "C16–O17": 1.18, "Ir1–C18": 1.87, "C18–O19": 1.15}, "bader_charge_e": -0.87, "bader_charges_e": {"Ir1": -0.13, "C2": -0.02, "C6": 0.99, "O7": -1.1, "C8": -0.16, "C10": 0.72, "C11": 0.0, "O15": -1.05, "C16": 0.82, "O17": -1.08, "C18": 0.99, "O19": -1.08}, "work_function_eV": {"the_layer_alone": 5.41, "with_it": 5.3}, "wavenumbers_cm-1": "27 47 48 59 68 74 87 98 118 128 131 134 148 180 198 206 286 326 351 357 382 411 432 442 470 485 504 512 612 614 800 854 923 950 969 977 980 1122 1152 1301 1318 1334 1371 1376 1397 1401 1420 1674 1787 2009 2806 2919 2960 2978 2979 3018 3054", "structure_Å": "Ir1 0.00 0.00 1.29; C2 3.35 -4.12 3.14; H3 3.99 -4.59 2.37; H4 2.45 -4.72 3.29; H5 3.94 -4.10 4.07; C6 2.98 -2.70 2.76; O7 1.87 -2.25 3.02; C8 4.09 -1.91 2.12; H9 5.06 -2.37 2.32; C10 4.17 -0.44 2.20; C11 5.51 0.11 2.62; H12 5.51 1.21 2.64; H13 6.33 -0.24 1.96; H14 5.73 -0.26 3.64; O15 3.14 0.34 2.17; C16 -0.13 2.02 1.25; O17 -0.54 2.88 1.95; C18 0.20 -0.20 3.14; O19 0.27 -0.24 4.29; Ir(s) -1.08 -0.10 -1.37; Ir(s) 0.80 1.77 -0.56; Ir(s) 1.40 -1.04 -0.72; Si(l) -1.37 -1.70 0.68; Ir(s) 3.81 -1.96 0.01; Ir(s) 3.33 0.78 0.09"}}, "notes": ["Ir(acac)(CO)2* is bound differently on the clean face (Ir to 5 Ir; C to 1 Ir (×3); O to 1 Ir), so the two faces' values are of unlike states.", "Where a top lies below the reactants or the products, the barrier is only the rise to the higher of those."], "doubts": ["Some of these results are doubtful; see the notes after them."], "notes_on_the_results": {"doubts": ["On a rigid slab the saddle has no imaginary mode, so its lowest one is left out of the rates."]}, "run_times": ["a search for a fragment's layers with the learned potential PET-MAD (163 atoms): 6,478 s on 16 vCPUs (Intel Xeon).", "anneals by molecular dynamics, and relaxations with a learned potential, and not DFT (124 atoms): 104 s on one shared H100.", "relaxations with a learned potential, and not DFT (124 atoms): 1 s on one shared H100.", "rev-vdW-DF2 relaxation of a slab in our DFT code, 4 runs (124 atoms): 180 to 210 s each on 16 vCPUs (AMD EPYC, Intel Xeon).", "rev-vdW-DF2 single point on a slab in our DFT code, with a search for lower electronic states, 4 runs (124 to 143 atoms): 116 to 836 s each on 16 vCPUs (AMD EPYC, Intel Xeon).", "a search for a fragment's poses with the learned potential PET-MAD (143 atoms): 3,801 s on 16 vCPUs (AMD EPYC).", "a search for a step's saddles with the learned potential PET-MAD (143 atoms): 3,229 s on 16 vCPUs (AMD EPYC).", "rev-vdW-DF2 search for a saddle and its ends in our DFT code, with the learned potential PET-MAD choosing the steps (143 atoms): 1,767 s on 16 vCPUs (AMD EPYC).", "r²SCAN+rVV10 single point on a slab in our DFT code, with a search for lower electronic states, 2 runs (124 to 143 atoms): 484 to 532 s each on 16 vCPUs (Intel Xeon).", "optB88-vdW single point on a slab in our DFT code, with a search for lower electronic states, 2 runs (124 to 143 atoms): 128 to 290 s each on 16 vCPUs (Intel Xeon).", "RPBE single point on a slab in our DFT code, with a search for lower electronic states, 2 runs (124 to 143 atoms): 52 to 185 s each on 16 vCPUs (AMD EPYC, Intel Xeon).", "rev-vdW-DF2 force constants of an adsorbate by finite differences in our DFT code, 4 runs (143 atoms): 1,236 to 4,910 s each on 16 vCPUs (AMD EPYC, Intel Xeon)."]}